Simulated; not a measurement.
{"material": "amorphous SiO₂/largely crystalline HfO₂ with an oxide layer of 50% Ra and 50% Zr", "family": "dipole layers between amorphous silica and largely crystalline hafnia", "design": {"dopant": "Zr", "codopant": "Ra", "share": 50}, "added_cations_1e14_per_cm2": {"Ra": 3.63, "Zr": 3.63}, "method": "Learned potentials made this structure. NEP89 quenched the two films, and PET-MAD relaxed them, and then, with every mass set to 25 u, melted the middle of the stack at 5000 K, held it at 3200 K for 4.5 ps, cooled it to 1400 K in 9 ps and then to 100 K, and relaxed it. r²SCAN at 500 eV (PAW, Γ point, dipole correction) then relaxed it for up to 12 steps, towards 0.12 eV/Å. Atoms tagged 0 stayed where the potentials put them, and those tagged 2 moved as one body. The undoped stacks' and crystalline oxides' values were calculated beforehand in the DFT code, with the same PAW files. A threshold shift is the vacuum step of a blank, which is the same stack with a layer of HfO₂, less this stack's.", "check_against_measurements": "This method missed its check: for six elements, differences between mean shifts were 0.32 V off, where 0.25 was allowed and predicting no change gives 0.44. That supports a large change's direction, and not its size. The other quantities are unchecked. No measured shift was compared for Ra. No measured shift was compared for Zr.", "limits": "There is no silicon channel, gate metal or fixed charge, and the layer was put at the interface by hand. The potentials have no explicit long-range electrostatics. PET-MAD's energies favour large dipoles more than r²SCAN's do, so it probably exaggerates differences between layers. The slab's free faces can set its gap. The melt's height is fixed by an assumed volume for each oxide, which the added thickness mostly repeats.", "note": "This is one small glass. Its step scatters from glass to glass by 0.6 to 1.2 V, depending on the layer, so only the mean of many is a prediction. A state's shares are as the DFT code divides it among the atoms, and another division would give other shares.", "zero_of_the_shifts": "The blank only adds HfO₂ to HfO₂, which should shift nothing, yet its vacuum step lies 0.26 ± 0.05 V from that of the stack with no layer, for an unknown cause. So the zero of these shifts is unsure by about that much, and those from the blank were mostly more negative than the measured ones.", "threshold_shift_of_all_cells_V": {"mean": -0.737, "standard_error": 0.071, "cells": 128, "mean_from_the_stack_with_no_layer": -0.472}, "r2SCAN": {"vacuum_step_hafnia_less_silica_eV": -1.012, "slab_gap_eV": 3.866, "highest_filled_state_shares": {"O": 0.94, "Si": 0.0, "Hf": 0.04, "Zr": 0.0, "Ra": 0.01}, "lowest_empty_state_shares": {"O": 0.43, "Si": 0.0, "Hf": 0.57, "Zr": 0.0, "Ra": 0.0}, "threshold_shift_V": -0.663, "largest_force_left_eV_per_angstrom": 0.048, "dopants": {"Ra": {"effective_coordination_number": 7.32, "oxygen_bond_angstrom": 2.865, "share_of_its_oxygens_on_Si": 0.27, "share_of_its_oxygens_on_Hf": 0.77}, "Zr": {"effective_coordination_number": 4.81, "oxygen_bond_angstrom": 2.043, "share_of_its_oxygens_on_Si": 0.29, "share_of_its_oxygens_on_Hf": 0.71}}, "Si_O_Si_bridges": 43, "oxygens_on_one_Si": 10, "O_O_bonds": 0}, "structure_from_the_learned_potentials": {"cell_angstrom": [10.5, 10.5, 30.0], "elements": "O O O Si O O O Si Si Si O O O O Si O O O O O O O O O O Si Si O O O Si Si O Si O O Si O O O Si Si Si O Si O O Si O O O O O O O O Si O Si O O Si Si O Si O Si Si O Si O O O Hf O O Hf O O Hf O O O Hf O O Hf Hf Hf O O Hf Hf O O O Hf Hf O O O O O O O Hf O Hf Hf Hf O O O O O O O Hf O O Hf O O Hf O Hf O O O Hf Hf O Hf O O O O O O O O Hf Hf O Zr Ra O O O O Zr O O O O O Ra Zr O O Ra O Zr Ra", "tags": "10011101101011011000001010011010111000100000101001110010001011000011011122122111111212222111221121222212211112121222111122112111111121211222212111111111111111111111", "positions_angstrom": [[6.693, 9.966, 12.588], [8.244, 7.063, 5.268], [1.873, 1.411, 7.087], [8.952, 4.205, 14.174], [0.942, 3.251, 10.359], [2.127, 5.904, 10.195], [1.326, 9.439, 7.356], [6.378, 4.899, 10.44], [10.015, 2.891, 9.673], [7.905, 9.722, 8.563], [8.842, 3.013, 13.062], [9.821, 8.393, 6.546], [6.506, 7.596, 11.708], [7.604, 4.352, 14.994], [4.308, 3.884, 6.476], [2.228, 9.756, 12.419], [5.86, 3.443, 9.93], [9.495, 9.501, 8.893], [7.973, 9.884, 5.353], [5.726, 4.216, 5.753], [7.394, 2.097, 5.62], [3.8, 10.243, 7.581], [10.399, 3.719, 14.847], [7.485, 3.846, 7.67], [7.236, 5.756, 9.384], [7.238, 3.66, 6.057], [0.405, 1.994, 6.836], [1.75, 1.159, 14.307], [7.349, 4.37, 11.637], [1.698, 5.361, 7.823], [4.976, 7.082, 11.81], [2.68, 9.256, 8.204], [3.429, 3.708, 10.658], [3.295, 9.656, 11.199], [8.852, 2.181, 10.614], [7.784, 0.582, 7.682], [1.443, 4.853, 6.292], [3.001, 4.612, 5.782], [4.881, 0.901, 13.96], [8.394, 4.509, 5.278], [8.338, 4.94, 8.527], [3.43, 1.327, 7.477], [1.965, 6.646, 8.762], [0.536, 7.417, 8.819], [7.423, 8.921, 11.555], [4.382, 4.26, 8.08], [9.423, 4.379, 9.531], [0.031, 8.687, 7.949], [7.431, 8.528, 7.525], [2.516, 9.734, 9.774], [2.61, 9.476, 15.116], [4.45, 0.294, 11.427], [0.649, 3.451, 6.2], [0.347, 5.81, 5.489], [7.246, 9.58, 10.046], [4.195, 2.248, 6.389], [9.213, 5.822, 5.804], [9.158, 5.789, 7.431], [7.894, 2.81, 11.787], [9.852, 1.128, 5.956], [1.805, 4.688, 12.423], [1.645, 10.089, 13.89], [8.248, 0.815, 6.129], [3.086, 7.684, 8.143], [8.273, 8.459, 6.109], [10.147, 2.132, 8.232], [1.993, 4.41, 10.858], [4.345, 3.321, 9.395], [3.798, 1.894, 8.949], [5.61, 0.658, 12.53], [9.55, 5.692, 13.67], [5.08, 5.73, 10.894], [9.213, 1.06, 22.456], [5.289, 9.897, 23.157], [1.808, 4.17, 18.702], [4.015, 2.754, 24.355], [5.488, 6.217, 22.844], [0.59, 8.432, 18.551], [9.524, 7.842, 22.062], [3.021, 4.475, 20.299], [4.687, 5.553, 16.598], [1.35, 6.472, 20.787], [9.889, 7.897, 16.161], [2.908, 7.78, 24.101], [2.802, 7.648, 17.728], [1.121, 4.43, 22.662], [5.382, 2.684, 22.814], [7.842, 1.017, 23.992], [0.451, 6.426, 22.644], [9.025, 9.865, 20.614], [1.302, 1.189, 18.958], [10.296, 10.354, 19.021], [2.668, 4.433, 23.964], [3.469, 9.735, 24.55], [8.987, 3.932, 22.18], [7.227, 6.587, 21.716], [0.05, 2.628, 22.921], [3.312, 3.866, 17.084], [6.088, 8.166, 23.646], [6.937, 6.005, 24.342], [3.875, 4.337, 22.319], [6.403, 4.403, 22.437], [4.52, 10.33, 16.948], [8.802, 9.538, 23.955], [1.214, 8.375, 23.192], [2.372, 0.991, 20.633], [10.144, 2.919, 17.302], [7.474, 0.772, 20.476], [7.621, 4.516, 20.677], [8.063, 7.639, 23.516], [0.424, 10.343, 16.738], [9.211, 2.687, 24.474], [0.132, 9.533, 14.079], [1.538, 2.763, 24.526], [1.639, 6.188, 24.405], [1.192, 0.771, 22.986], [6.782, 5.404, 19.056], [5.083, 6.191, 18.418], [2.28, 2.118, 16.651], [6.425, 0.81, 18.782], [10.3, 9.867, 22.393], [3.942, 7.807, 22.443], [6.073, 9.688, 20.811], [1.32, 8.384, 16.494], [6.226, 0.074, 24.732], [3.666, 1.0, 15.664], [8.951, 1.198, 15.517], [3.546, 2.526, 20.446], [6.812, 2.741, 20.629], [2.235, 7.972, 19.716], [0.081, 3.093, 19.208], [4.358, 4.259, 18.814], [7.975, 4.331, 23.84], [8.56, 9.761, 17.966], [6.506, 0.956, 22.428], [3.81, 6.455, 19.986], [9.302, 4.569, 19.603], [6.736, 2.77, 24.322], [9.367, 6.063, 23.852], [3.892, 0.958, 22.478], [4.093, 6.045, 24.363], [0.342, 1.872, 15.831], [2.768, 1.153, 24.125], [9.126, 1.601, 19.401], [8.942, 9.784, 16.078], [5.116, 4.16, 13.885], [0.894, 2.47, 21.044], [3.982, 8.191, 11.196], [4.714, 2.683, 16.179], [4.57, 6.642, 13.285], [5.213, 9.769, 18.898], [2.621, 4.538, 15.331], [1.054, 9.717, 20.73], [3.391, 9.776, 19.802], [8.866, 8.47, 12.103], [7.897, 8.56, 14.768], [8.594, 7.425, 19.335], [1.222, 5.231, 14.206], [6.535, 1.964, 12.134], [1.251, 7.125, 14.722], [7.291, 2.836, 17.239], [5.911, 8.03, 18.149], [9.517, 7.786, 13.914], [5.199, 8.092, 15.31]]}, "structure_after_r2SCAN": {"cell_angstrom": [10.5, 10.5, 30.0], "elements": "O O O Si O O O Si Si Si O O O O Si O O O O O O O O O O Si Si O O O Si Si O Si O O Si O O O Si Si Si O Si O O Si O O O O O O O O Si O Si O O Si Si O Si O Si Si O Si O O O Hf O O Hf O O Hf O O O Hf O O Hf Hf Hf O O Hf Hf O O O Hf Hf O O O O O O O Hf O Hf Hf Hf O O O O O O O Hf O O Hf O O Hf O Hf O O O Hf Hf O Hf O O O O O O O O Hf Hf O Zr Ra O O O O Zr O O O O O Ra Zr O O Ra O Zr Ra", "tags": "10011101101011011000001010011010111000100000101001110010001011000011011122122111111212222111221121222212211112121222111122112111111121211222212111111111111111111111", "positions_angstrom": [[6.714, 9.926, 12.604], [8.244, 7.063, 5.268], [1.873, 1.411, 7.087], [9.151, 4.306, 14.159], [0.981, 3.284, 10.343], [2.144, 5.916, 10.19], [1.326, 9.439, 7.356], [6.404, 4.894, 10.475], [10.053, 2.902, 9.677], [7.905, 9.722, 8.563], [9.025, 3.12, 13.032], [9.821, 8.393, 6.546], [6.653, 7.578, 11.619], [7.826, 4.421, 15.008], [4.308, 3.884, 6.476], [2.369, 9.829, 12.425], [5.885, 3.446, 9.925], [9.495, 9.501, 8.893], [7.973, 9.884, 5.353], [5.726, 4.216, 5.753], [7.394, 2.097, 5.62], [3.8, 10.243, 7.581], [10.598, 3.821, 14.823], [7.485, 3.846, 7.67], [7.238, 5.745, 9.387], [7.238, 3.66, 6.057], [0.405, 1.994, 6.836], [1.941, 1.276, 14.313], [7.405, 4.37, 11.641], [1.698, 5.361, 7.823], [5.106, 7.142, 11.835], [2.68, 9.256, 8.204], [3.464, 3.722, 10.646], [3.413, 9.703, 11.189], [8.921, 2.186, 10.632], [7.784, 0.582, 7.682], [1.443, 4.853, 6.292], [3.001, 4.612, 5.782], [4.984, 0.937, 13.959], [8.394, 4.509, 5.278], [8.338, 4.94, 8.527], [3.43, 1.327, 7.477], [1.965, 6.646, 8.762], [0.536, 7.417, 8.819], [7.513, 8.943, 11.56], [4.382, 4.26, 8.08], [9.439, 4.378, 9.507], [0.031, 8.687, 7.949], [7.431, 8.528, 7.525], [2.577, 9.738, 9.781], [2.776, 9.576, 15.119], [4.556, 0.366, 11.398], [0.649, 3.451, 6.2], [0.347, 5.81, 5.489], [7.28, 9.624, 10.054], [4.195, 2.248, 6.389], [9.213, 5.822, 5.804], [9.158, 5.789, 7.431], [8.008, 2.839, 11.829], [9.852, 1.128, 5.956], [1.901, 4.707, 12.436], [1.818, 10.205, 13.902], [8.248, 0.815, 6.129], [3.086, 7.684, 8.143], [8.273, 8.459, 6.109], [10.147, 2.132, 8.232], [2.039, 4.428, 10.875], [4.371, 3.315, 9.397], [3.798, 1.894, 8.949], [5.704, 0.683, 12.536], [9.714, 5.799, 13.661], [5.134, 5.724, 11.0], [9.46, 1.205, 22.481], [5.536, 10.042, 23.182], [2.049, 4.299, 18.733], [4.262, 2.899, 24.379], [5.735, 6.362, 22.869], [0.84, 8.592, 18.574], [9.777, 7.991, 22.098], [3.279, 4.588, 20.302], [4.956, 5.639, 16.606], [1.582, 6.636, 20.815], [10.099, 8.016, 16.196], [3.156, 7.925, 24.125], [3.007, 7.731, 17.718], [1.368, 4.575, 22.686], [5.629, 2.829, 22.839], [8.09, 1.162, 24.017], [0.698, 6.571, 22.669], [9.261, 10.012, 20.642], [1.532, 1.328, 18.969], [10.517, 10.489, 19.04], [2.916, 4.578, 23.988], [3.717, 9.88, 24.574], [9.243, 4.083, 22.217], [7.476, 6.72, 21.744], [0.297, 2.773, 22.946], [3.542, 3.99, 17.088], [6.335, 8.31, 23.67], [7.184, 6.15, 24.366], [4.122, 4.482, 22.343], [6.65, 4.548, 22.462], [4.683, 10.444, 16.991], [9.05, 9.683, 23.979], [1.461, 8.52, 23.216], [2.609, 1.119, 20.63], [10.37, 3.104, 17.309], [7.706, 0.912, 20.48], [7.872, 4.673, 20.702], [8.311, 7.784, 23.54], [0.648, 10.48, 16.747], [9.458, 2.832, 24.498], [0.288, 9.685, 14.09], [1.785, 2.908, 24.551], [1.886, 6.334, 24.43], [1.44, 0.916, 23.01], [7.011, 5.528, 19.086], [5.321, 6.306, 18.42], [2.477, 2.258, 16.663], [6.659, 0.942, 18.794], [10.547, 10.012, 22.417], [4.189, 7.952, 22.467], [6.301, 9.838, 20.837], [1.52, 8.505, 16.51], [6.473, 0.219, 24.756], [3.841, 1.118, 15.699], [9.154, 1.341, 15.568], [3.802, 2.645, 20.464], [7.083, 2.886, 20.657], [2.48, 8.096, 19.711], [0.317, 3.226, 19.215], [4.602, 4.368, 18.816], [8.222, 4.476, 23.864], [8.789, 9.897, 17.982], [6.753, 1.101, 22.452], [4.044, 6.575, 19.985], [9.549, 4.699, 19.642], [6.983, 2.915, 24.347], [9.614, 6.208, 23.876], [4.139, 1.103, 22.503], [4.341, 6.19, 24.388], [0.53, 2.016, 15.853], [3.015, 1.298, 24.15], [9.362, 1.745, 19.405], [9.164, 9.922, 16.093], [5.322, 4.278, 13.936], [1.141, 2.615, 21.064], [4.128, 8.25, 11.177], [4.904, 2.784, 16.176], [4.734, 6.801, 13.335], [5.448, 9.901, 18.901], [2.784, 4.716, 15.377], [1.288, 9.887, 20.76], [3.618, 9.889, 19.811], [8.978, 8.566, 12.099], [8.116, 8.688, 14.798], [8.844, 7.565, 19.334], [1.399, 5.359, 14.213], [6.676, 1.968, 12.192], [1.359, 7.271, 14.651], [7.51, 3.07, 17.362], [6.123, 8.153, 18.167], [9.709, 7.908, 13.92], [5.412, 8.268, 15.36]]}, "run_times": ["melt and quench of 2 cells with the learned potential PET-MAD, 64 runs (164 atoms): 1,951 to 5,797 s each on 4 vCPUs (AMD EPYC, Intel Xeon).", "r²SCAN relaxation, 128 runs (164 atoms): 260 to 1,866 s each on 16 vCPUs (AMD EPYC, Intel Xeon).", "HSE06 single point, 4 runs (164 atoms): 632 to 1,075 s each on 16 vCPUs (AMD EPYC, Intel Xeon)."]}